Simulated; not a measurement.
{"formula": "Rb2BeTiSe4", "space_group": "Fddd", "property": "relaxed structure and formation energy", "method": {"name": "r²SCAN+rVV10", "program": "dft"}, "notes": ["A learned potential took the relaxation's first steps, and DFT finished it. No distortion of lower symmetry was looked for, except any that an order of spins or orbitals brings, so the crystal may be unstable against one.", "The hull is built from a list of measured and predicted phases of these elements, in the same method. Most of those were relaxed by a learned potential and then loosely by DFT, which in a few left the potential's cell as it was.", "In our tests the cohesive energies of 22 transition metals missed by 0.4 eV per atom on average, and a compound carries its elements' errors in proportion.", "The formation energy is relative to bcc Rb, hcp Be, ω-Ti (lower in r²SCAN+rVV10 than its usual form) and trigonal Se.", "Our list of phases has no other structure of this formula, so none was compared.", "The gap in r²SCAN+rVV10 is typically 20 to 30% too narrow, by our tests."], "structure": {"origin_choice": 2, "cell": {"a": 5.677, "b": 13.623, "c": 24.41}, "sites": [["Rb", "16g", 0.125, 0.125, 0.4471], ["Be", "8a", 0.125, 0.125, 0.125], ["Ti", "8b", 0.125, 0.125, 0.625], ["Se", "32h", 0.112, 0.2794, 0.3219]], "relaxed_in": "r²SCAN+rVV10", "before_relaxation": {"source": "a calculated one from the Alexandria database", "space_group": "Fddd", "origin_choice": 2, "cell": {"a": 5.702, "b": 14.187, "c": 25.107}, "sites": [["Rb", "16g", 0.125, 0.125, 0.4471], ["Be", "8a", 0.125, 0.125, 0.125], ["Ti", "8b", 0.125, 0.125, 0.625], ["Se", "32h", 0.1106, 0.2823, 0.3231]]}}, "values": {"formation_energy_eV_per_atom": -1.335, "energy_above_hull_meV_per_atom": 0, "cohesive_energy_eV_per_atom": 3.99, "band_gap_eV": 1.9, "gap_is_direct": true, "least_direct_gap_eV": 1.9, "density_g_per_cm3": 3.83, "volume_Å3_per_atom": 29.5, "magnetic_order": "none", "dimensions_of_bonding": 3, "is_polar": false, "nearest_neighbours_Å": {"Be–Se": 2.28, "Ti–Se": 2.37, "Rb–Se": 3.51}, "neighbours": {"Rb": "8 Se at 3.51 to 3.71 Å", "Be": "4 Se at 2.28 Å and 2 Ti at 2.84 Å [BeSe₄ tetrahedron]", "Ti": "4 Se at 2.37 Å and 2 Be at 2.84 Å [TiSe₄ tetrahedron, angles 102 to 114°]", "Se": "1 Be at 2.28 Å, 1 Ti at 2.37 Å and 4 Rb at 3.51 to 3.71 Å"}, "lowest_mixture_of_other_formulas": [{"formula": "Rb2TiSe3", "space_group": "C2/c", "share_of_atoms": 0.75, "formation_energy_eV_per_atom": -1.464, "structure_is_from": "Alexandria"}, {"formula": "BeSe", "space_group": "F-43m", "share_of_atoms": 0.25, "formation_energy_eV_per_atom": -0.943, "structure_is_from": "the Materials Project"}], "energy_above_that_mixture_meV_per_atom": -1}, "notes_on_the_results": {"notes": ["Through its 4 Se, Be shares edges with 2 Ti. Through its 4 Se, Ti shares edges with 2 Be. That count leaves out Rb.", "The relaxed crystal is itself among the listed phases, one from Alexandria.", "No moments survive from a start with parallel spins.", "The band gap is direct, at Γ."], "on_the_method": {"known_error": "On compounds with a large volume per atom in our tests, it missed measured formation enthalpies by 0.06 eV per atom and volumes by 1.7% on average. Its competing phases and elements may have used any of our builds. Put on one zero, their energies agreed within 0.13 meV per atom in nine of ten, but about one magnetic run in fifty ended in another state."}}, "run_times": {"relaxation_and_ground_state": ["The learned potential PET-MAD, first guess at the structure, which DFT may not use (16 atoms): 10 s on 4 vCPUs (Intel Xeon).", "r²SCAN+rVV10 single point, 2 runs (16 atoms): 35 s (80 k-points) and 43 s (20 k-points, spin-polarised) on 4 vCPUs (Intel Xeon).", "r²SCAN+rVV10 relaxation (16 atoms, 20 k-points, 5 steps): 22 s on 16 vCPUs (Intel Xeon).", "r²SCAN+rVV10 single point with band energies (16 atoms, 20 k-points, bands at 63 k-points): 9 s on 16 vCPUs (AMD EPYC).", "r²SCAN+rVV10 single point with band energies (16 atoms, 20 k-points, bands at 5 k-points): 27 s on 4 vCPUs (Intel Xeon).", "Together these used 16 vCPU-minutes."]}}